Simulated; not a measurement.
{"formula": "LiCuNp2O2Te2", "space_group": "P-4m2", "property": "Bader charges", "method": {"name": "r²SCAN, with Bader's analysis of the density", "program": "our DFT code", "known_error": "In our tests on over 100 crystals, our DFT code's and VASP's mean charges of an element differed by 0.01 e in the median, and by about 0.3 e at most, in perchlorates, where our DFT code's match a calculation with all the electrons."}, "notes": ["A Bader charge is not an oxidation state: in a salt it's usually smaller, and in an alloy it also counts how the atoms share the space.", "Our own script averages the atoms' charges, and gives any maximum of the density on a bond between two like atoms of a non-metal or metalloid to those atoms.", "The values leave out spin–orbit coupling.", "The remaining notes are on the crystal's structure and ground state.", "A partly filled 5f shell has several states in r²SCAN, and a calculation can end in one that is up to 0.1 eV per atom above the lowest, with another gap and another ranking of the magnetic orders.", "The ground state's moments on neptunium are the spins alone, without the orbital moments that spin–orbit coupling brings. The real moments on neptunium, and their order, may be quite different, or they may vanish.", "r²SCAN puts the filled 5f levels of neptunium too high and the empty ones too low, so the real gap may be much wider than r²SCAN's.", "With spin–orbit coupling a gap in r²SCAN is usually too narrow, so it needn't be nearer the real one than the gap without.", "r²SCAN can choose the wrong magnetic order, or give one to a crystal that really has none."], "structure": {"cell": {"a": 4.104, "c": 9.433}, "sites": [["Li", "1a", 0, 0, 0], ["Cu", "1b", 0.5, 0.5, 0], ["Np", "2g", 0, 0.5, 0.3744], ["O", "1c", 0.5, 0.5, 0.5], ["O", "1d", 0, 0, 0.5], ["Te", "2g", 0, 0.5, 0.8199]], "relaxed_in": "r²SCAN", "starting_structure": "a calculated one from the Open Quantum Materials Database"}, "values": {"mean_charges_e": {"Li": 0.86, "Cu": 0.12, "Np": 2.0, "O": -1.35, "Te": -1.14}, "mean_basin_volumes_Å3": {"Li": 3.4, "Cu": 16.8, "Np": 20.3, "O": 12.5, "Te": 36.5}}, "ground_state": {"method": "r²SCAN", "program": "our DFT code", "energy_above_hull_meV_per_atom": 14, "magnetic_order": "antiferromagnetic"}, "run_times": {"this_property": ["Our DFT code, r²SCAN single point with Bader charges (16 atoms, 120 k-points, spin-polarised): 2.3 min on 16 vCPUs (Intel Xeon)."]}}